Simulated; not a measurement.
{"material": "P4₂/nmc HfO₂(001), distorted by relaxation, on Fm-3m NbN(100)", "what": "A dielectric film's permittivity, and the inverse capacitance of its ideal interface, calculated in r²SCAN+rVV10", "check_against_measurements": "The interface capacitance from this method failed its check against measurements, so it is only an ideal, abrupt interface's and shouldn't be taken for a real device's. On six measured capacitors it did worse than guessing, being about 60 m²/F too low for two of amorphous Al₂O₃, for which sapphire stood in, and from 7 too low to 9 too high for the others. The permittivities were far better than guessing, but also missed the bars that were set beforehand: the static one through a few crystals with soft modes, and the electronic one narrowly.", "cell": {"method": "Both lattices are from r²SCAN+rVV10 in VASP, and the electrode is strained to fit the film. This is the pair's smallest fit, whose faces needn't be those that would grow. The learned potential PET-MAD, with D3's dispersion, relaxed 32 placings and chose the endings and how the two lie. r²SCAN+rVV10 in our DFT code then relaxed the stack to 0.01 eV/Å, within any symmetry that it nearly had, and with the electrode's last 3 Å held where that potential left it. The DFT runs have no spin. It wasn't searched for unstable modes, and nothing tests whether the two would react.", "film": {"bulk_lattice_lengths_A": [3.564, 3.564, 5.152], "atoms": 108, "thickness_between_outer_atoms_A": 22.8, "plane_at_the_interface_before_relaxing": "4 O"}, "electrode": {"bulk_lattice_lengths_A": [4.404, 4.404, 4.404], "atoms": 50, "thickness_between_outer_atoms_A": 9.1, "plane_at_the_interface_before_relaxing": "5 Nb and 5 N", "strain_in_the_plane": "+2.4% and +2.4%"}, "shortest_distance_across": "2.11 Å, from the electrode's Nb to the film's O"}, "warnings": ["Some of these results are doubtful; see the notes after them."], "definitions": "The permittivity is along the film's normal. For a film of thickness t, 1/C per area is t/(ε ε₀) plus this one interface's inverse capacitance, and a capacitor's other interface adds its own. t counts from where the film would begin if all its atoms had the density of its middle, and each Å by which that plane is moved into the film adds 11.29/ε m²/F. A negative value only means that the film acts thinner than t. The added oxide thickness is the same quantity in Å of SiO₂. The electrode's imperfect screening is included. A small part of that, the Fermi level's rise within its bands, was worked out from its levels outside the program. Here t counts from 1.15 Å above the electrode's highest atom. Our DFT code's own output counts t from the input's dielectric_boundary, midway between the two sides, and lacks that small part, so it prints another value.", "with_relaxed_ions": {"method": "r²SCAN+rVV10, on 4×4 k-points with 0.15 eV of Gaussian smearing. A charged sheet over the film draws in 3×10¹² electrons per cm², and the values come from a straight line through the potential's change in the film. The ions relax in its field, at 0 K, with the film free along its normal and in shear but clamped in its plane. Constant forces cancel those that the first relaxation left.", "program": "Our DFT code (PAW, 500 eV)", "known_error": "The permittivity was a median of 4% from measurements at room temperature, on 39 crystals, but four of the five measured above 30 came out 18 to 110% too high. The inverse capacitance failed its check, and in trials on about 40 stacks a thicker film, a tighter relaxation or an electrode's finer k-mesh moved it by up to 0.8 m²/F, but for one that then fell into another structure.", "warnings": ["Some of these results are doubtful; see the notes after them."], "errors_from_the_lines_bend_and_any_leak_alone": {"permittivity": 0.4, "inverse_capacitance_m2_per_F": 0.2}, "static_permittivity": 18.7, "inverse_interface_capacitance_m2_per_F": 0.1, "added_oxide_thickness_A": 0.0, "notes_on_the_results": {"warnings": ["The gate stack's results may be inaccurate because the permittivity varies by 2.1% near the middle of the film. Use a thicker film of one material."]}}, "with_frozen_ions": {"method": "r²SCAN+rVV10, on 4×4 k-points with 0.15 eV of Gaussian smearing. A charged sheet over the film draws in 3×10¹² electrons per cm², and the values come from a straight line through the potential's change in the film. The ions are frozen.", "program": "Our DFT code (PAW, 500 eV)", "known_error": "The permittivity was 5% too high on average, against 36 measured crystals. This inverse capacitance wasn't compared with measurements. A k-mesh twice as fine moved it by up to 0.3 m²/F on ten electrodes. VASP repeated it within 0.5 on five of the six stacks that had a value in both codes.", "errors_from_the_lines_bend_and_any_leak_alone": {"permittivity": 0.04, "inverse_capacitance_m2_per_F": 0.3}, "electronic_permittivity": 4.62, "inverse_interface_capacitance_m2_per_F": 1.1, "added_oxide_thickness_A": 0.4}, "bulk_crystal": {"method": "The dielectric response of the film's bulk crystal in r²SCAN+rVV10, along the film's normal, at 0 K and in a fixed cell", "program": "our DFT code", "known_error": "Against measurements, the electronic value was 5% too high on average (41 crystals). The static one was a median of 5% off (43), but up to 60% too high where a mode is soft, and over three times too high in rutile.", "warnings": ["Some of these results are doubtful; see the notes after them."], "pressure_at_this_lattice_GPa": 1.3, "static_permittivity": 16.9, "electronic_permittivity": 4.48, "notes_on_the_results": {"warnings": ["The static dielectric tensor may be off by 0.2% because a polar mode is soft. Rerun with .accuracy('high') and without any SCF tolerance, then compare the two tensors."]}}, "structure": {"about": "As relaxed above. The first 108 atoms are the film's.", "cell_in_the_plane_A": [[7.128, 0.0], [0.0, 7.128]], "symbols": "O Hf O O Hf O O Hf O O Hf O O Hf O O Hf O O Hf O O Hf O O Hf O O Hf O O Hf O O Hf O O Hf O O Hf O O Hf O O Hf O O Hf O O Hf O O Hf O O Hf O O Hf O O Hf O O Hf O O Hf O O Hf O O Hf O O Hf O O Hf O O Hf O O Hf O O Hf O O Hf O O Hf O O Hf O O Hf O O Hf O Nb N Nb N Nb N Nb N Nb N Nb N Nb N Nb N Nb N Nb N Nb N Nb N Nb N Nb N Nb N Nb N Nb N Nb N Nb N Nb N Nb N Nb N Nb N Nb N Nb N", "positions_A": "1.72 -0.53 39.52; 1.63 1.23 38.61; 6.99 1.76 37.55; 1.60 0.01 36.90; 7.08 0.16 35.73; 7.15 2.03 34.77; 1.78 0.22 34.38; 1.62 1.84 33.11; -0.24 1.78 32.09; 1.54 -0.01 31.82; -0.06 0.18 30.48; 0.02 2.03 29.44; 1.81 0.25 29.22; 1.61 1.84 27.86; -0.25 1.76 26.81; 1.53 -0.02 26.61; -0.05 0.20 25.24; 0.04 2.05 24.17; 1.83 0.27 23.97; 1.57 1.84 22.54; 6.84 1.75 21.55; 1.48 7.06 21.36; -0.03 0.13 19.90; 0.18 2.00 19.00; 2.04 0.31 18.83; 1.44 1.96 17.39; 6.46 2.87 16.77; 1.72 3.05 39.50; 1.78 4.80 38.59; 7.09 4.95 37.84; 1.82 3.48 36.77; 7.00 3.63 36.07; 7.52 5.34 35.14; 2.24 3.54 34.02; 1.71 5.51 33.42; 0.01 4.87 32.54; 1.80 3.07 31.36; -0.18 3.63 30.81; 0.51 5.33 29.94; 2.30 3.54 28.73; 1.73 5.52 28.19; 0.02 4.83 27.33; 1.80 3.04 26.11; -0.18 3.62 25.59; 0.51 5.34 24.71; 2.32 3.52 23.47; 1.72 5.52 22.97; 0.05 4.79 22.10; 1.73 3.16 20.88; 6.87 3.62 20.35; 0.10 5.31 19.11; 1.64 4.28 16.91; 2.72 6.09 17.28; 0.55 6.94 16.90; 5.48 0.15 39.39; 5.24 2.02 38.59; 3.50 1.38 37.85; 5.38 -0.38 36.67; 3.44 0.06 36.05; 3.97 1.78 35.16; 5.80 0.01 33.99; 5.27 1.97 33.43; 3.58 1.31 32.54; 5.37 -0.50 31.35; 3.39 0.06 30.81; 4.07 1.77 29.93; 5.86 -0.02 28.73; 5.29 1.97 28.19; 3.59 1.27 27.32; 5.38 -0.51 26.11; 3.39 0.05 25.58; 4.06 1.74 24.66; 5.85 0.01 23.52; 5.29 1.98 22.97; 3.61 1.40 21.83; 5.48 6.45 20.96; 3.50 7.05 20.34; 3.00 2.73 18.50; 5.03 0.63 19.01; 4.81 2.09 17.74; 3.30 0.98 16.77; 5.06 3.77 39.53; 5.28 5.52 38.50; 3.46 5.34 37.51; 5.17 3.45 36.95; 3.54 3.75 35.74; 3.57 5.59 34.75; 5.35 3.80 34.42; 5.18 5.41 33.10; 3.32 5.34 32.09; 5.10 3.55 31.83; 3.51 3.74 30.48; 3.58 5.60 29.45; 5.37 3.82 29.24; 5.17 5.41 27.86; 3.32 5.33 26.83; 5.09 3.53 26.64; 3.50 3.73 25.25; 3.58 5.58 24.25; 5.39 3.81 24.08; 5.23 5.41 22.71; 3.37 5.41 21.69; 5.08 3.56 21.54; 3.51 3.77 20.19; 3.28 5.38 19.13; 5.26 3.55 19.05; 6.70 5.02 17.01; 4.71 5.50 16.86; 6.26 2.59 6.27; 5.55 0.45 6.00; 5.55 0.45 8.18; 6.26 2.59 8.34; 6.32 2.71 10.55; 5.48 0.63 10.40; 5.63 0.30 12.58; 6.25 2.60 12.63; 6.32 2.44 14.68; 5.43 0.42 14.80; 0.56 6.87 6.27; 6.98 4.73 6.00; 6.98 4.73 8.18; 0.56 6.87 8.34; 0.35 6.80 10.52; 7.07 4.71 10.45; 6.89 4.91 12.68; 0.68 6.92 12.60; 0.44 7.14 14.73; 6.87 4.88 14.86; 3.41 1.17 6.27; 2.70 6.16 6.00; 2.70 6.16 8.18; 3.41 1.17 8.34; 3.33 1.40 10.49; 2.74 6.13 10.49; 2.75 6.07 12.78; 3.48 1.01 12.53; 3.34 1.12 14.67; 2.51 6.24 15.01; 4.84 5.44 6.27; 4.13 3.31 6.00; 4.12 3.30 8.18; 4.83 5.44 8.34; 4.94 5.60 10.48; 4.26 3.43 10.42; 3.94 3.19 12.60; 4.76 5.31 12.57; 4.61 5.46 14.71; 4.12 3.22 14.87; 1.99 4.02 6.27; 1.28 1.88 6.00; 1.27 1.88 8.18; 1.98 4.02 8.34; 2.10 3.92 10.51; 1.21 1.84 10.51; 1.37 1.87 12.80; 1.84 4.05 12.65; 2.16 4.12 14.76; 1.34 2.03 15.10"}, "notes_on_the_results": {"warnings": ["In the film's middle, bonds have changed by 0.33 Å rms and the spacing by +1.5%. So it is no longer quite the named crystal.", "At the interface, 1 O and 1 Hf of the film's atoms lost at least half of their bonds within it."]}, "run_times": ["structure search with the learned potential PET-MAD and D3 (158 atoms): 566 s on 16 vCPUs (AMD EPYC).", "r²SCAN+rVV10 relaxation of the stack in our DFT code (158 atoms): 1,455 s on 32 vCPUs (AMD EPYC).", "r²SCAN+rVV10 gating of the stack with frozen ions in our DFT code (158 atoms): 797 s on 32 vCPUs (AMD EPYC).", "r²SCAN+rVV10 gating of the stack with relaxed ions in our DFT code (158 atoms): 4,715 s on 60 vCPUs (Intel Xeon).", "r²SCAN+rVV10 dielectric response of the bulk crystal in our DFT code (6 atoms): 34 s on 16 vCPUs (AMD EPYC)."]}